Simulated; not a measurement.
{"formula": "NiPdAl2", "space_group": "P4/mmm", "property": "orbital make-up of the electronic states", "method": {"name": "r²SCAN, with Löwdin's projections of the states", "program": "our DFT code", "known_error": "In our tests on 61 crystals, our DFT code and VASP agreed within 0.05 eV on a centre and 1 point on a share nine times in ten, but another choice of orbitals often changes a share by 10 to 60% of itself, and typically moves a centre by 0.1 eV, or by 0.3 for an early metal's d and 0.7 for a metal's p."}, "notes": ["Our DFT code projects the states on free atoms' orbitals, made orthogonal by Löwdin's method, and our own script averages over energy, so counts and shares are approximate.", "A shell's centre is the mean energy of the middle 80% of its filled states, over all its element's atoms, and its marks are the means around their 10% and 90% points. Its count includes its share of the bonds, so a formally empty shell has one too.", "Energies are from the Fermi level, and states are counted down to −12 eV, or −17 for Al 3p. A shell may have gaps between its marks, so its centre is a mean and needn't be a level. Weight in a distant band can pull a mark far out, and the centre too.", "Densities of states are of both spins, and are converged to about 5%, except beside narrow peaks and in dips. Those at the Fermi level are averaged over about 0.1 eV, so beside a steep edge they take in its tail.", "The rest of the states lies in shells that aren't named, such as most elements' outer s, or in no orbital, as between the atoms. Most metals' empty p shells aren't projected on, so their neighbours' counts and shares take in part of that weight."], "caution": "The crystal's structure or ground state is in some doubt; see the notes after the results.", "values": {"filled_shells": {"Ni 3d": {"electrons_per_atom": 9.0, "centre_eV": -2.1, "lower_mark_eV": -3.5, "upper_mark_eV": -0.9}, "Pd 4d": {"electrons_per_atom": 9.4, "centre_eV": -4.54, "lower_mark_eV": -6.4, "upper_mark_eV": -2.3}, "Al 3p": {"electrons_per_atom": 2.3, "centre_eV": -4.43, "lower_mark_eV": -8.3, "upper_mark_eV": -1.0}}, "states_at_the_fermi_level_per_eV_per_atom": 0.35, "mean_states_per_eV_per_atom_in_ranges_from_the_fermi_level": {"−1.5 to 0 eV": 0.45, "−0.3 to 0 eV": 0.41, "0 to 0.3 eV": 0.33, "0 to 1.5 eV": 0.24}, "shares_at_the_fermi_level_percent": {"Al 3p": 37, "Ni 3d": 36, "Pd 4d": 13, "the rest": 15}, "states_at_the_fermi_level_per_eV_per_atom_of_its_element": {"Ni 3d": 0.51, "Pd 4d": 0.18, "Al 3p": 0.26}}, "structure": {"cell": {"a": 4.184, "c": 2.986}, "sites": [["Ni", "1a", 0, 0, 0], ["Pd", "1c", 0.5, 0.5, 0], ["Al", "2e", 0, 0.5, 0.5]], "relaxed_in": "r²SCAN", "starting_structure": "a calculated one from the Open Quantum Materials Database"}, "ground_state": {"method": "r²SCAN", "program": "our DFT code", "energy_above_hull_meV_per_atom": 63, "magnetic_order": "none"}, "notes_on_the_results": {"notes": ["Within 1.5 eV of the Fermi level the density of states, per eV and atom and averaged over about 0.1 eV, is highest (0.79) at −0.70 eV. It stays above half of that from −0.93 to −0.12 eV. Within 1.5 eV of the Fermi level it is lowest (0.16) at the upper end of that range.", "The remaining notes are on the crystal's structure and ground state.", "Another structure of this formula, one from Alexandria in space group P4/mmm too but with its atoms arranged differently, lies 35 meV per atom below the crystal."]}, "run_times": {"this_property": ["Our DFT code, r²SCAN single point with density of states (4 atoms, 972 k-points, 5,632-point k-mesh for the density of states): 10 s on 4 vCPUs (AMD EPYC)."]}}